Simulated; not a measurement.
{"formula": "FeNi3Cu", "space_group": "P2_1/m", "property": "relaxed structure and formation energy", "method": {"name": "r²SCAN", "program": "dft", "known_error": "On magnetic metals in our tests, it missed measured formation enthalpies by 0.08 eV per atom and volumes by 2% on average. Its competing phases and elements may have used any of our builds. Put on one zero, their energies agreed within 0.13 meV per atom in nine of ten, but about one magnetic run in fifty ended in another state."}, "notes": ["A learned potential took the relaxation's first steps, and DFT finished it. No distortion of lower symmetry was looked for, except any that an order of spins or orbitals brings, so the crystal may be unstable against one.", "The hull is built from a list of measured and predicted phases of these elements, in the same method. Most of those were relaxed by a learned potential and then loosely by DFT, which in a few left the potential's cell as it was.", "In our tests the cohesive energies of 22 transition metals missed by 0.4 eV per atom on average, and a compound carries its elements' errors in proportion.", "The states at the Fermi level are averaged over about 0.1 eV.", "A label such as Ni1 counts that element's sites, in the structure's order.", "The formation energy is relative to ferromagnetic bcc Fe, ferromagnetic fcc Ni and fcc Cu.", "Our list of phases has no other structure of this formula, so none was compared.", "r²SCAN puts the magnetic metals Cr, Fe and Co too low in energy beside many of their compounds, so one that has been made can seem unstable, most of all where that element is among its competing phases. In our tests, the formation energies of CoSb, Co₂P, Zr₂Co, HfCo₂, FeGe, FeSi and Cr₃Si lay about 0.1 to 0.2 eV per atom above measured ones, but those of Pt's alloys with Cr or Fe (CrPt₃, FePt, FePt₃ and Fe₃Pt) lay about as far below.", "r²SCAN can give a metal moments that are too large, or that the real one lacks, and can choose the wrong order."], "structure": {"cell": {"a": 4.343, "b": 4.054, "c": 6.588, "beta": 109.35}, "sites": [["Fe", "2e", 0.2388, 0.25, 0.3059], ["Ni", "2e", 0.0333, 0.25, 0.8998], ["Ni", "2e", 0.4304, 0.25, 0.7006], ["Ni", "2e", 0.8369, 0.25, 0.4987], ["Cu", "2e", 0.6355, 0.25, 0.0993]], "relaxed_in": "r²SCAN", "before_relaxation": {"source": "a calculated one from the Alexandria database", "space_group": "P2_1/m", "cell": {"a": 4.387, "b": 4.089, "c": 6.635, "beta": 109.22}, "sites": [["Fe", "2e", 0.2387, 0.25, 0.305], ["Ni", "2e", 0.0329, 0.25, 0.8992], ["Ni", "2e", 0.4325, 0.25, 0.6986], ["Ni", "2e", 0.8373, 0.25, 0.5002], ["Cu", "2e", 0.6362, 0.25, 0.0999]]}}, "values": {"formation_energy_eV_per_atom": -0.008, "energy_above_hull_meV_per_atom": 96, "cohesive_energy_eV_per_atom": 4.51, "band_gap_eV": 0.0, "states_at_fermi_level_per_eV_per_atom": 0.96, "unenhanced_sommerfeld_coefficient_mJ_per_K2_per_mol_of_atoms": 2.27, "density_g_per_cm3": 8.97, "volume_Å3_per_atom": 10.94, "magnetic_order": "ferromagnetic", "kind_of_order_is_decided_in_this_method": true, "net_moment_μB_per_formula_unit": 4.84, "dimensions_of_bonding": 3, "is_polar": false, "nearest_neighbours_Å": {"Fe–Ni": 2.45, "Ni–Ni": 2.47, "Ni–Cu": 2.48}, "neighbours": {"Fe": "10 Ni at 2.45 to 2.52 Å and 2 Cu at 2.52 and 2.53 Å [anticuboctahedron]", "Ni1": "4 Cu (2 at 2.48, 1 at 2.49 and 1 at 2.51 Å), 5 Ni (4 at 2.49 and 1 at 2.51 Å) and 3 Fe (2 at 2.51 and 1 at 2.52 Å) [anticuboctahedron]", "Ni2": "3 Fe (1 at 2.45 and 2 at 2.49 Å), 6 Ni at 2.48 to 2.54 Å and 3 Cu (1 at 2.48 and 2 at 2.49 Å) [anticuboctahedron]", "Ni3": "7 Ni at 2.47 to 2.54 Å, 4 Fe (1 at 2.47 and 3 at 2.48 Å) and 1 Cu at 2.48 Å [anticuboctahedron]", "Cu": "8 Ni (4 at 2.48, 3 at 2.49 and 1 at 2.51 Å), 2 Cu at 2.49 Å and 2 Fe at 2.52 and 2.53 Å [anticuboctahedron]"}, "shortest_distances_of_other_pairs_Å": {"Fe–Fe": 3.46}, "lowest_mixture_of_other_formulas": [{"formula": "FeNi3", "space_group": "Pm-3m", "share_of_atoms": 0.8, "formation_energy_eV_per_atom": -0.13, "structure_is_from": "the Materials Project"}, {"formula": "Cu", "share_of_atoms": 0.2}], "energy_above_that_mixture_meV_per_atom": 96}, "run_times": {"relaxation_and_ground_state": ["The learned potential PET-OMat, first guess at the structure, which DFT may not use (10 atoms): 8 s on 4 vCPUs (Intel Xeon).", "r²SCAN single point, 2 runs (10 atoms): 32 s (90 k-points, spin-polarised) and 36 s (400 k-points, light settings) on 4 vCPUs (Intel Xeon).", "r²SCAN single point, 26 runs (spin-polarised): from 8 s (10 atoms, 420 k-points, light settings) to 73 s (40 atoms, 144 k-points, light settings) on 16 vCPUs, summing to 12 min.", "r²SCAN relaxation, 4 runs (spin-polarised): from 19 s (10 atoms, 324 k-points, 5 steps) to 2.1 min (20 atoms, 162 k-points, 6 steps) on 16 vCPUs, summing to 4.4 min.", "r²SCAN single point with band energies, 2 runs (10 atoms, 768 k-points, spin-polarised): 56 s (bands at 284 k-points) and 2.0 min (bands at 283 k-points) on 16 vCPUs (Intel Xeon).", "Together these used 5.4 vCPU-hours."]}}